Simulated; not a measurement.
{"formula": "LaCu3Ru4O12", "space_group": "Im-3", "property": "optical response and colour of a metal", "method": {"name": "r²SCAN", "program": "dft", "known_error": "In our tests on 21 metals, its reflectance near 633 nm missed the measured one by 4 percentage points in the median, but by 19 to 28 in copper, TiN and AuAl₂, and in an earlier test by 38 in VN."}, "notes": ["The spectrum is that of independent particles, without local fields or spin–orbit coupling. The free electrons' damping isn't calculated, but taken as 0.1 eV. The transitions between bands are smeared by 0.1 eV, and their lifetimes, which would smooth peaks and dips, are left out.", "A reflectance is a flat surface's at normal incidence, and the colour is that of its mirror reflection in daylight. They and ε are means over polarisations. The film is free-standing and has that mean ε, and the sunlight is AM1.5G. The sphere is far smaller than the wavelength, and a value for a range is a mean over photon energy. The dip is the lowest clear local minimum from 390 to 750 nm, and its place is only rough.", "These are the figures of the magnetic order that is given, and can change much with that order. The plasma energy and colour can be far off if the moments are false. r²SCAN misplaces the f levels of La, so the transitions from or to them are unreliable.", "The lowest plasmon is taken as the first energy at which ε₁ rises through zero with an ε₂ under 2, or under 5 if that zero is sharp. The strongest peak of energy loss can lie far higher. Over 8 eV ε₁ often grazes zero, so the plasmon can be many eV wide, and another zero could have counted. Its energy hasn't been tested against measurement.", "The remaining notes are on the crystal's structure and ground state.", "r²SCAN binds monovalent Cu in oxides too weakly against divalent Cu and the metal, by about 0.1 eV for each Cu atom in our test against measurement. So it makes Cu₂O unstable against CuO and Cu, though the real one is stable.", "Without a U, r²SCAN can turn an insulating oxide or halide with moments into a metal.", "r²SCAN can give a metal moments that are too large, or that the real one lacks, and can choose the wrong order."], "caution": "The crystal's structure or ground state is in some doubt; see the notes after the results.", "structure": {"cell": {"a": 7.471}, "sites": [["La", "2a", 0, 0, 0], ["Cu", "6b", 0, 0.5, 0.5], ["Ru", "8c", 0.25, 0.25, 0.25], ["O", "24g", 0, 0.1727, 0.3084]], "relaxed_in": "r²SCAN", "starting_structure": "a calculated one from the Materials Project"}, "values": {"unscreened_plasma_energy_of_free_electrons_eV": 2.03, "interband_onset_eV": null, "reflectance_percent": {"450 nm": 23, "550 nm": 23, "633 nm": 32, "650 nm": 31}, "permittivity_at_633_nm": {"ε1": 3.9, "ε2": 7.7}, "dip_in_reflectance": {"wavelength_nm": 540, "reflectance_percent": 23}, "interband_ε2": {"0.5 eV": 31, "0.75 eV": 12, "1 eV": 6.5, "1.25 eV": 3.6, "1.5 eV": 5.5, "2 eV": 7.3, "3 eV": 5.0, "5 eV": 5.5}, "colour_CIELAB": {"L*": 57, "a*": 6, "b*": 2, "C*": 6}, "sunlight_absorbed_by_an_opaque_piece_percent": 65, "daylight_through_a_10_nm_film_percent": 58, "absorption_of_a_small_sphere_in_water_um2_per_um3": {"400 to 700 nm": 16, "700 to 1350 nm": 14}, "mean_interband_ε2_from_800_to_2500_nm": 9.7}, "ground_state": {"method": "r²SCAN", "program": "dft", "energy_above_hull_meV_per_atom": 9, "magnetic_order": "ferrimagnetic"}, "notes_on_the_results": {"notes": ["The mean ε₁ first rises through zero at 1.25 eV, but with an ε₂ of 3.8 that is too damped to count as a plasmon. With such a loss a zero counts only if its width is under a fifth of its energy, and this one's width is 0.32 eV. The lowest zero that is sharp, or has little loss, is the plasmon at 11.99 eV.", "Up to 8 eV, the mean ε₂ of the transitions between bands has local peaks of 7.6 at 2.0 eV and 7.2 at 4.4 eV. It is already over 1 at 0.3 eV, the lowest energy that is looked at, so no onset is given. A clear window, in which it stays under 1 just above the plasmon, is looked for only where the plasmon lies under 5 eV.", "Between 0.5 and 5 eV, a small sphere of it in water absorbs with its most prominent peak at 1.17 eV, where its cross-section for each volume is 24 μm² per μm³ and ε is −1.9 + 4.7i. By 5 eV that cross-section has risen further, to 53. The sphere's plasmon needs ε₁ near −3.5 and a small ε₂.", "The remaining notes are on the crystal's structure and ground state.", "The ground state leaves out spin–orbit coupling, which is strong on Ru, and can change or remove the moments, and with them the order and any gap."]}, "run_times": {"this_property": ["r²SCAN single point with independent-particle optics (20 atoms, 8×8×8 k-mesh, 102 empty bands, spin-polarised): 33 min on 16 vCPUs (AMD EPYC)."]}}